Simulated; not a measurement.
{"what": "Modifying a surface, as before an etch: added Br, on bare Si₀.₅Ge₀.₅(100), with buckled dimers (p(2×2))", "coverage": "4 Br atoms in the cell, which is 3.3 per nm², or 1/2 for each (1×1) cell of the unreconstructed face", "series": "The coverage changes, through 2, 4, 6, 8, 10, 12 and 16 in the cell.", "method": "Plane-wave PAW DFT in our DFT code, with a smooth cutoff centred on 570 eV, a Γ-centred 3×3 mesh, a dipole correction, and Gaussian smearing of 0.02 eV, extrapolated to zero. Slabs and gases were relaxed in r²SCAN+rVV10. RPBE, rev-vdW-DF2 and HSE06 are single points on the r²SCAN+rVV10 structures and lattice, and of those only rev-vdW-DF2 has dispersion. The cell keeps the untreated lattice, so a modified layer can be strained. Energies have no zero-point, thermal or spin–orbit terms, and none is a barrier. Each slab's energy had a search for lower electronic states, spin-polarised ones included (a lighter one in HSE06). Each gas is the lowest of a few shapes, in each functional's own lowest spin, which needn't be the measured ground state.", "starting_surface": "Ge₂₈H₁₆Si₂₈, over 122.5 Å². The slab was cut from the bulk crystal, with 7 atomic layers and an H-capped back. The lowest 2 layers and their H are held. The alloy is one random arrangement, with each layer half Ge and every dimer Si–Ge, whereas Ge gathers at a real face.", "search": "Basin hopping with short anneals, on the learned potentials PET-MAD-XS and PET-MAD-S (1.6), which have no spin, tried 3,749 structures, with the added atoms on the surface, in its bonds and beneath it. The surface's own atoms could move, but none was added or lost. A structure didn't count if a molecule had come off, if two like added atoms had bonded, if one lay among the held atoms, or if it stood over 6 Å above the starting top. Nor did a plain overlayer beneath which Si and Ge had changed places, though in r²SCAN+rVV10 two such exchanges together lowered the bare face's mean reaction energies with H, F, Cl and Br by 1 to 14% (0.06 to 0.77 eV a cell). DFT calculated 16 of them and relaxed 13, with PET-MAD-S choosing the optimiser's steps. The lowest in this cell needn't be the real surface's form, nor one that it can reach.", "known_errors": "This kind's check against measurements passed for structures, and missed for energies and levels. In r²SCAN+rVV10, 25 bond lengths of adatoms on metals, Si and Ge were off by a mean 1.3% (0.03 Å), and the commonest site was right in all 30 layers, though for I on Ni(100) the lowest structure was a rebuilt one, and not the measured overlayer. It overbound H, O, Cl and I on metals by a mean 12% of the bond to the free atom (0.41 eV in 14 cases, against a mark of 8%), and by 28% in the four with a halogen. On those 14, rev-vdW-DF2 erred by 12% and RPBE by 5%. They take the lowest calculated coverage, which can be below the measured one. In r²SCAN+rVV10, eight changes of a work function, ionisation energy or electron affinity were off by a mean 38% (0.51 eV, against a mark of 25%), and 11 of 12 measured signs were right. The largest error was 87% (2.6 eV), for O on diamond, where the search found a rebuilt layer that the real surface needn't have. No binding energy was checked on a semiconductor. Against nine measured enthalpies of reactions among main-group gases, the bare electronic energies were off by a mean 2% (0.16 eV) in r²SCAN+rVV10, 8% in RPBE, 5% in rev-vdW-DF2 and 2% in HSE06. Against four of tungsten's fluorides, which also lack spin–orbit coupling, r²SCAN+rVV10 overbound by a mean 7% (0.9 eV). Removal energies haven't been checked against measurements, and aren't etch rates. They can jump by several eV between coverages, with how well the hole heals. Of about 1,600 whose remaining atoms another calculation also reached, a fifth were over 10% lower with the rest in its lowest known form. RPBE's removal energies can be far below the others'. In one test each on Si, TiN and HfO₂, relaxing the slabs in RPBE at its own volume raised them by 1, 5 and 19% (up to 0.65 eV), which closed under a fifth of that difference. A second search, twice as hard and from another seed, ended over 0.05 eV a cell above or below the first in 3 of 78 plain overlayers, and in 33 of 76 rebuilt layers. Those 33 differed by a median 3% of the mean reaction energy (0.04 eV), and four by over 10%. On the same structures and one k-point, VASP differed from our DFT code by a mean 0.7% in both 173 reaction energies (0.01 eV) and 100 removal energies (0.03 eV).", "lowest_structure_in_r²SCAN+rVV10": "The added atoms lie on the surface, and break none of its back bonds.", "reaction_energies_eV (negative is downhill)": [{"reaction": "1/2 Br₂(g) → Br(surface)", "mean_from_the_starting_surface": {"r²SCAN+rVV10": -2.26, "RPBE": -1.78, "rev-vdW-DF2": -2.04, "HSE06": -2.07}, "methods_on_its_sign": "they agree", "mean_from_2_to_4_in_the_cell": {"r²SCAN+rVV10": -2.3, "RPBE": -1.83, "rev-vdW-DF2": -2.09, "HSE06": -2.12}}, {"reaction": "Br(g) → Br(surface)", "mean_from_the_starting_surface": {"r²SCAN+rVV10": -3.43, "RPBE": -2.9, "rev-vdW-DF2": -3.28, "HSE06": -3.2}, "methods_on_its_sign": "they agree"}, {"reaction": "HBr(g) → Br(surface) + 1/2 H₂(g)", "mean_from_the_starting_surface": {"r²SCAN+rVV10": -1.73, "RPBE": -1.31, "rev-vdW-DF2": -1.6, "HSE06": -1.52}, "methods_on_its_sign": "they agree"}], "taking_off_an_atom": {"about": "The energy to take one atom of the surface into the gas, alone or with ligands from within 5 Å. PET-MAD-S ranked up to 12 unlike atoms that have enough within that reach, mostly with only their own and the nearest others, and DFT relaxed what the easiest of those left behind. That had no further search, so each value is an upper bound on its reaction's energy in this cell. A lone atom was taken from a modified site. Bonds and moves are net changes, since a like atom can drop into the hole. Only these products were tried.", "from_this_surface": [{"leaves_as": "SiBr(g)", "its_unpaired_electrons_in_r²SCAN+rVV10": 1, "energy_eV": {"r²SCAN+rVV10": 4.87, "RPBE": 3.87, "rev-vdW-DF2": 4.49, "HSE06": 4.57}, "methods_on_the_sign": "they agree", "bonds_cut": {"Ge–Si": 2, "Si–Si": 1}, "its_ligands": "It had 1 of its 1 ligand already.", "atoms_tried": 8, "largest_move_of_the_rest_Å": 0.49}, {"leaves_as": "GeBr₄(g)", "its_unpaired_electrons_in_r²SCAN+rVV10": 0, "energy_eV": {"r²SCAN+rVV10": 6.62, "RPBE": 4.94, "rev-vdW-DF2": 6.01, "HSE06": 6.07}, "methods_on_the_sign": "they agree", "bonds_cut": {"Ge–Ge": 1, "Ge–Si": 2, "Si–Br": 4}, "net_bonds_gained_by_the_rest": {"Ge–Si": 2}, "its_ligands": "It had none of its 4 ligands, and took 4 from other atoms.", "atoms_tried": 2, "largest_move_of_the_rest_Å": 0.98, "with_the_rest_in_its_lowest_known_form": {"about": "Another calculation reached a lower structure of the remaining atoms, by taking GeO off the surface with added O (1 in the cell). Getting there from this one may take several hops, which weren't calculated.", "energy_eV": {"r²SCAN+rVV10": 6.28, "RPBE": 4.44, "rev-vdW-DF2": 5.57, "HSE06": 5.69}}}], "from_the_starting_surface": [{"leaves_as": "Si(g)", "its_unpaired_electrons_in_r²SCAN+rVV10": 2, "energy_eV": {"r²SCAN+rVV10": 5.72, "RPBE": 4.77, "rev-vdW-DF2": 5.21, "HSE06": 5.53}, "methods_on_the_sign": "they agree", "bonds_cut": {"Ge–Si": 3}, "atoms_tried": 8, "largest_move_of_the_rest_Å": 0.72}, {"leaves_as": "Ge(g)", "its_unpaired_electrons_in_r²SCAN+rVV10": 2, "energy_eV": {"r²SCAN+rVV10": 5.24, "RPBE": 4.19, "rev-vdW-DF2": 4.74, "HSE06": 4.98}, "methods_on_the_sign": "they agree", "bonds_cut": {"Ge–Ge": 3, "Ge–Si": 1}, "net_bonds_gained_by_the_rest": {"Ge–Si": 1}, "atoms_tried": 8, "largest_move_of_the_rest_Å": 2.6}]}, "the_modified_layer": {"about": "All in r²SCAN+rVV10, as means over each group. For the surface's own atoms, two numbers are the values before and after the modification. Bonds are judged by distance. A back bond joins two of the starting surface's atoms, other than H and terminal groups, and counts as broken once it's 25% longer or another atom has gone into it. ICOHP (more negative for a stronger covalent bond, and not a bond energy) and the bond order ICOBI come from our DFT code's own, still provisional projection, and compare only between bonds of the same elements. Bader's charges are left out where their basins are in doubt. Löwdin's depend on the projection, and show only trends.", "added_atoms": [{"atoms": "4 Br, bonded to 1 Si", "height_over_those_Å": 2.06, "Bader_charge_e": -0.69, "Löwdin_charge_e": -0.17, "Br–Si": {"length_Å": 2.248, "ICOHP_eV": -6.14, "ICOBI": 0.9}}], "lowest_and_highest_added_atom_over_the_starting_top_Å": [1.52, 1.65], "mean_distance_to_the_nearest_like_added_atom_Å": {"Br": 5.25}, "the_surface's_atoms": [{"atoms": "4 Si, bonded to 1 Br of the added atoms", "rise_Å": 0.43, "Bader_charge_e": [0.03, 0.72], "change_of_Löwdin_charge_e": 0.08, "back_bonds_an_atom": {"before": 3.0, "kept": 3.0}, "kept_back_bonds": {"to": "Ge, Si", "length_Å": [2.382, 2.422], "ICOHP_eV": [-5.56, -5.07], "ICOBI": [0.984, 0.859]}}], "broken_back_bonds_in_the_cell": 0}, "levels_eV": {"about": "The edges are the highest filled and lowest empty levels on the mesh, from the vacuum over the top face. The whole slab's are often states of its untreated back, so the upper half's take only levels with a third or more of their weight above about the starting slab's middle, and can jump by 1 eV or more as a level crosses that share. They are a thin slab's, which may be surface states, and aren't the bulk's ionisation energy or electron affinity.", "edges": {"r²SCAN+rVV10": {"before": {"whole_slab": [-5.28, -4.82], "upper_half": [-5.28, -4.82]}, "after": {"whole_slab": [-5.78, -5.21], "upper_half": [-5.78, -5.21]}}, "HSE06": {"before": {"whole_slab": [-5.42, -4.61], "upper_half": [-5.42, -4.61]}, "after": {"whole_slab": [-5.97, -5.05], "upper_half": [-5.97, -5.05]}}}, "rise_of_the_vacuum_level_over_the_held_atoms'_potential": {"r²SCAN+rVV10": 0.54, "RPBE": 0.55, "rev-vdW-DF2": 0.56, "HSE06": 0.6}}, "other_structures": {"others_that_r²SCAN+rVV10_relaxed_to_within_0.01_to_0.2_eV_a_cell": 1, "some_with_other_sites_or_bonds (which needn't be the next lowest)": [{"r²SCAN+rVV10_energy_above_this_one_eV_a_cell": 0.16, "added_atoms": "2 Br bonded to 1 Ge; 2 Br bonded to 1 Si. Broken bonds of the surface's own: 0."}, {"r²SCAN+rVV10_energy_above_this_one_eV_a_cell": 0.71, "added_atoms": "3 Br bonded to 1 Si; 1 Br bonded to 1 Ge and 1 Si. Broken bonds of the surface's own: 1."}]}, "structure": {"about": "Relaxed in r²SCAN+rVV10, in Cartesian Å, and without its 48 deepest atoms.", "cell": [[11.067, 0.0, 0.0], [0.0, 11.067, 0.0], [0.0, 0.0, 29.0]], "added": ["Br 5.68 5.55 13.19", "Br 0.10 0.00 13.15", "Br 0.03 5.33 13.10", "Br 5.57 10.73 13.06"], "others": ["Ge 3.04 2.30 11.62", "Ge 8.59 7.93 11.57", "Si 10.31 6.16 11.16", "Si 4.77 0.54 11.14", "Si 5.93 5.16 11.00", "Si 0.37 10.67 10.96", "Ge 7.60 3.36 10.71", "Ge 2.08 8.91 10.68", "Ge 4.08 3.97 10.03", "Si 9.63 9.51 9.99", "Ge 6.73 1.27 9.93", "Ge 1.20 6.82 9.92", "Si 7.04 6.94 9.91", "Si 1.51 1.38 9.89", "Ge 9.66 4.25 9.82", "Si 4.10 9.78 9.79", "Si 5.55 8.29 8.63", "Ge 8.34 11.01 8.62", "Ge 2.73 5.44 8.60", "Si 0.05 2.75 8.57", "Ge 5.52 2.86 8.41", "Ge 11.04 8.41 8.40", "Si 8.23 5.59 8.38", "Si 2.72 0.04 8.37"]}, "beyond_DFT": {"method": "The RPA is exact exchange and the random-phase approximation's correlation on PBEsol's orbitals, in our DFT code, as single points without spin on the r²SCAN+rVV10 structures, and rSE adds renormalised single excitations. The slabs have one shifted k-point, or 2×2 where that needed a large correction, and 10 Å or more of vacuum, and the response a cutoff of 200 eV, with our DFT code's own corrections for the mesh and that cutoff. A 2×2 mesh moved three such energies by at most 2%, and six with large corrections by 1 to 22% (about 0.02 eV at most). 400 eV moved three on Si(100) by about 1%. These values haven't been checked against measurements.", "k_mesh": "1×1", "reaction": "1/2 Br₂(g) → Br(surface)", "mean_from_the_starting_surface_eV": {"RPA": -2.12, "RPA+rSE": -2.19}}, "run_times": ["r²SCAN+rVV10 relaxation of the starting surface in our DFT code, with other functionals' single points (72 atoms): 2,432 s on 16 vCPUs (Intel Xeon).", "r²SCAN+rVV10 relaxations of a gas in our DFT code, with other functionals' single points, 8 runs (1 to 5 atoms): 29 to 625 s each on 8 vCPUs (AMD EPYC).", "relaxations with the treatment undone, on the learned potential PET-MAD-S (1.6): 23 s on 16 vCPUs (AMD EPYC 9755).", "r²SCAN+rVV10 relaxations of the surfaces that products leave behind, in our DFT code, with other functionals' single points (71 atoms): 6,464 s on 16 vCPUs (AMD EPYC).", "HSE06 single points in our DFT code, from r²SCAN+rVV10's states (71 atoms): 4,249 s on 32 vCPUs (AMD EPYC 9755).", "basin hopping on the learned potentials PET-MAD-XS and PET-MAD-S (1.6), 2 runs (76 atoms): 912 to 995 s each on 16 vCPUs (AMD EPYC).", "r²SCAN+rVV10 relaxations of a coverage's candidates in our DFT code, with other functionals' single points (76 atoms): 6,588 s on 16 vCPUs (Intel Xeon 6975P-C).", "r²SCAN+rVV10 relaxations of the surfaces that products leave behind, in our DFT code, with other functionals' single points (71 atoms): 4,149 s on 32 vCPUs (AMD EPYC).", "HSE06 single points in our DFT code, from r²SCAN+rVV10's states (76 atoms): 103 s on one H100.", "a look for atoms to remove, on the learned potential PET-MAD-S (1.6): 23 s on 32 vCPUs (AMD EPYC 9755).", "the RPA on PBEsol's orbitals, in our DFT code, 3 runs (2 to 76 atoms): 18 to 56 s each on one H100."]}